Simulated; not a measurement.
{"material": "amorphous Hf₇₆Al₁₉Nb₅ oxide", "family": "amorphous high-κ oxides", "design": {"base": "Hf", "second": "Nb", "second_percent": 5, "third": "Al", "third_percent": 19, "fourth": null, "fourth_percent": 0, "nitrogen": 0}, "nominal_atomic_percent": {"Al": 6.48, "Hf": 25.94, "Nb": 1.71, "O": 65.87}, "method": "One cell of this glass, which learned potentials quenched from the melt and DFT then relaxed. One cell's values scatter about the glass's. Springs kept the hot anions from pairing. So fast a quench leaves more disorder than a real glass has, and the composition may really crystallise or unmix. VASP then calculated the cells in r²SCAN+rVV10 at one k-point, without spin. A cell counts as relaxed if no force is over 0.15 eV/Å. A learned potential proposes how the ions follow a strain or a field, and directions in which it slides are pinned. That can leave one cell's modulus a fifth too high. The moduli are Voigt's averages, an upper bound. Neighbours are counted within 1.32 times the cation's usual distance to its three nearest anions, and their means are over the cations. The mean bond length averages each kind of bond's median. The formation energy is from the elements' crystals and molecules, whose runs had their own cutoff and k-meshes, with no correction. The electrons' responses are plain r²SCAN's. The spectrum is of independent electrons on a finer mesh, with the empty bands raised by HSE06's shift. Tauc's line is fitted where α is 30,000 to 200,000 per cm, and no gap is given where it ends well below the cells' lowest transitions. The index is at 633 nm, from ε∞ in a finite field, with that spectrum's dispersion.", "check_against_measurements": {"summary": "Against measurements on dense films and bulk glasses of oxides and oxynitrides, this method's mean error, and its root-mean-square error in a change, were: density 1% low and 5% (45 cases); Young's modulus 18% low and 21% (29 cases); index 1% high and 3% (34 cases); dielectric constant κ 3% low and 37% (76 cases); Tauc gap 13% low and 23% (31 cases, and 1 with no value). Over amorphous materials of all sorts, they were 1% high and 2% for 50 bond lengths, and 1% high and 13% for 53 coordination numbers. No formation energy or thermal conductivity was compared.", "properties": {"density": {"bar": "met", "least_change_taken_as_resolved": "12%"}, "Young's modulus": {"bar": "missed, with an error in a change of 21% (23% among films), against a bar of 11% and 64% for predicting no change", "least_change_taken_as_resolved": "26%"}, "refractive index": {"bar": "missed, with an error in a change of 4.1% among films, against a bar of 3.5% and 19% for predicting no change", "least_change_taken_as_resolved": "7%"}, "dielectric constant κ": {"bar": "missed, with an error in a change of 37% (45% among films), against a bar of 15% and 90% for predicting no change", "least_change_taken_as_resolved": "57%"}, "Tauc gap": {"bar": "missed, with an error in a change of 23%, against a bar of 9% and 39% for predicting no change", "least_change_taken_as_resolved": "26%"}, "mean bond length": {"bar": "missed, with an error in a change of 2.7% among films, against a bar of 2% and 22% for predicting no change", "least_change_taken_as_resolved": "4%"}, "mean coordination number": {"bar": "missed, with an error in a change of 13% (15% among films), against a bar of 10% and 69% for predicting no change", "least_change_taken_as_resolved": "17%"}}}, "atoms_in_the_cell": {"Al": 7, "Hf": 26, "Nb": 1, "O": 65}, "density_g_per_cm3": 8.003, "youngs_modulus_gpa": 123.483, "mean_coordination": 5.882, "mean_bond_length_angstrom": 2.048, "formation_energy_ev_per_atom": -3.595, "static_dielectric_constant": 15.196, "refractive_index": 2.0, "tauc_gap_ev": 5.163, "bulk_modulus_gpa": 132.65, "shear_modulus_gpa": 45.91, "electronic_dielectric_constant": 3.888, "hse06_gap_between_levels_at_gamma_ev": 4.485, "failures": [], "structure_from_the_learned_potential": {"cubic_cell_side_angstrom": 10.744, "positions_angstrom": {"Al": [[4.338, 4.314, 2.054], [0.392, 2.178, 9.747], [9.161, 10.609, 10.605], [3.964, 10.379, 0.731], [6.308, 9.288, 9.903], [9.709, 4.289, 4.259], [5.068, 6.528, 6.775]], "Hf": [[5.448, 1.341, 8.518], [8.048, 0.737, 5.824], [0.481, 1.844, 4.693], [2.402, 7.23, 7.513], [6.842, 8.58, 4.003], [9.535, 6.96, 1.696], [0.115, 10.398, 7.686], [6.848, 3.535, 0.509], [8.598, 1.034, 2.77], [0.941, 9.87, 2.094], [0.608, 3.923, 1.985], [4.12, 4.356, 9.287], [6.177, 3.476, 4.402], [10.421, 7.82, 5.149], [2.341, 6.908, 1.25], [2.658, 4.603, 4.836], [3.476, 7.771, 4.239], [2.487, 2.042, 7.376], [0.33, 7.798, 9.639], [2.895, 2.071, 0.534], [3.615, 0.921, 4.004], [5.97, 7.185, 1.172], [7.671, 5.888, 9.423], [10.732, 4.62, 7.164], [8.457, 2.574, 8.589], [4.968, 9.669, 6.555]], "Nb": [[7.782, 5.836, 6.085]], "O": [[7.972, 4.572, 4.63], [0.53, 6.377, 8.046], [10.034, 5.807, 5.532], [1.537, 0.586, 3.387], [5.966, 5.097, 5.873], [2.429, 3.157, 9.568], [2.287, 7.203, 9.978], [9.361, 6.843, 10.332], [9.904, 10.661, 1.504], [5.942, 10.108, 8.38], [4.075, 0.882, 2.046], [6.818, 9.911, 5.762], [1.896, 4.094, 6.788], [9.523, 1.44, 9.931], [6.984, 1.972, 7.147], [3.921, 0.599, 7.141], [7.178, 5.622, 0.77], [7.566, 10.091, 10.693], [4.349, 2.966, 7.893], [5.196, 7.852, 2.972], [0.481, 8.14, 0.913], [2.585, 2.404, 5.091], [2.178, 10.649, 0.693], [1.136, 0.812, 6.327], [6.086, 3.911, 2.428], [10.512, 3.311, 8.582], [6.593, 7.56, 9.99], [10.39, 8.259, 3.221], [9.891, 9.152, 6.434], [2.66, 3.524, 2.012], [3.815, 9.83, 4.778], [0.889, 4.117, 4.03], [7.793, 2.112, 1.427], [6.06, 4.663, 9.392], [1.402, 8.859, 8.146], [1.652, 7.885, 5.555], [4.991, 9.03, 0.415], [2.554, 6.173, 3.314], [3.922, 5.876, 8.117], [6.791, 6.718, 7.521], [9.724, 5.257, 2.685], [6.825, 2.087, 9.717], [8.589, 4.881, 7.61], [7.374, 10.279, 3.243], [5.166, 1.79, 4.736], [7.665, 2.048, 4.355], [0.817, 2.392, 0.684], [5.356, 7.835, 5.418], [10.011, 2.679, 3.087], [0.86, 5.611, 0.994], [4.241, 0.856, 10.154], [7.714, 7.684, 2.255], [8.471, 4.048, 10.061], [8.18, 7.427, 5.06], [2.583, 8.599, 2.466], [4.242, 5.943, 1.147], [10.115, 9.591, 9.5], [4.299, 4.256, 3.885], [4.152, 8.195, 7.527], [3.454, 6.255, 5.783], [9.253, 0.928, 7.44], [1.333, 1.042, 8.781], [4.6, 3.395, 0.428], [10.055, 3.208, 5.76], [9.707, 0.502, 4.59]]}}, "structure_relaxed_by_dft": {"cubic_cell_side_angstrom": 10.735, "positions_angstrom": {"Al": [[4.332, 4.306, 2.067], [0.424, 2.2, 9.736], [9.162, 10.61, 10.602], [3.971, 10.378, 0.729], [6.305, 9.282, 9.894], [9.698, 4.282, 4.26], [5.054, 6.52, 6.757]], "Hf": [[5.444, 1.35, 8.51], [8.048, 0.733, 5.825], [0.474, 1.827, 4.695], [2.406, 7.208, 7.526], [6.828, 8.568, 3.979], [9.543, 6.95, 1.69], [0.132, 10.389, 7.697], [6.837, 3.53, 0.51], [8.577, 1.023, 2.763], [0.944, 9.862, 2.093], [0.584, 3.916, 1.989], [4.094, 4.383, 9.327], [6.175, 3.477, 4.404], [10.415, 7.812, 5.146], [2.334, 6.898, 1.254], [2.646, 4.604, 4.82], [3.471, 7.773, 4.239], [2.495, 2.058, 7.358], [0.325, 7.785, 9.623], [2.887, 2.065, 0.551], [3.607, 0.924, 4.01], [5.969, 7.173, 1.163], [7.663, 5.877, 9.411], [10.725, 4.621, 7.157], [8.46, 2.551, 8.59], [4.976, 9.665, 6.55]], "Nb": [[7.784, 5.844, 6.08]], "O": [[7.963, 4.561, 4.638], [0.502, 6.391, 8.015], [10.026, 5.801, 5.52], [1.541, 0.596, 3.381], [5.961, 5.096, 5.867], [2.397, 3.178, 9.591], [2.282, 7.127, 9.945], [9.347, 6.842, 10.323], [9.899, 10.644, 1.508], [5.928, 10.098, 8.372], [4.076, 0.879, 2.055], [6.817, 9.9, 5.735], [1.905, 4.112, 6.791], [9.546, 1.44, 9.922], [6.979, 1.969, 7.14], [3.931, 0.616, 7.11], [7.175, 5.61, 0.763], [7.561, 10.098, 10.675], [4.332, 2.973, 7.935], [5.186, 7.826, 2.957], [0.506, 8.138, 0.898], [2.576, 2.414, 5.095], [2.182, 10.636, 0.693], [1.138, 0.811, 6.325], [6.085, 3.903, 2.43], [10.504, 3.311, 8.569], [6.6, 7.557, 9.976], [10.391, 8.247, 3.212], [9.896, 9.142, 6.441], [2.647, 3.529, 2.029], [3.819, 9.821, 4.768], [0.875, 4.127, 4.026], [7.825, 2.118, 1.402], [6.041, 4.659, 9.399], [1.412, 8.85, 8.155], [1.655, 7.883, 5.538], [4.987, 9.018, 0.412], [2.556, 6.158, 3.291], [3.933, 5.862, 8.097], [6.772, 6.712, 7.502], [9.696, 5.251, 2.691], [6.822, 2.085, 9.711], [8.6, 4.91, 7.603], [7.338, 10.264, 3.2], [5.158, 1.793, 4.748], [7.652, 2.036, 4.347], [0.811, 2.381, 0.698], [5.35, 7.825, 5.406], [9.993, 2.675, 3.096], [0.822, 5.625, 1.016], [4.242, 0.864, 10.148], [7.715, 7.665, 2.254], [8.465, 4.046, 10.043], [8.177, 7.435, 5.058], [2.577, 8.586, 2.47], [4.234, 5.92, 1.123], [10.108, 9.585, 9.498], [4.3, 4.254, 3.891], [4.136, 8.192, 7.503], [3.448, 6.245, 5.77], [9.258, 0.925, 7.431], [1.355, 1.051, 8.772], [4.59, 3.378, 0.45], [10.045, 3.205, 5.761], [9.694, 0.482, 4.575]]}}, "run_times": ["melt and quench on the learned potential PET-MAD-S 1.6 (with VASP's single points, to correct its pressure), 6 runs (97 to 100 atoms): 3,635 to 7,437 s each on 4 vCPUs (AMD EPYC, Intel Xeon).", "r²SCAN+rVV10 relaxation in VASP, 6 runs (97 to 100 atoms): 281 to 765 s each on 16 vCPUs (AMD EPYC, Intel Xeon).", "r²SCAN response to a field in VASP, 4 runs (97 to 100 atoms): 1,140 to 2,340 s each on 16 vCPUs (AMD EPYC, Intel Xeon).", "r²SCAN+rVV10 force constants in VASP, 4 runs (97 to 100 atoms): 478 to 1,006 s each on 16 vCPUs (AMD EPYC, Intel Xeon).", "r²SCAN+rVV10 elastic constants in VASP, 6 runs (97 to 100 atoms): 783 to 1,612 s each on 16 vCPUs (AMD EPYC, Intel Xeon).", "HSE06 levels in VASP, 4 runs (97 to 100 atoms): 208 to 294 s each on 16 vCPUs (AMD EPYC).", "r²SCAN optical spectrum in VASP, 4 runs (97 to 100 atoms): 586 to 1,017 s each on 16 vCPUs (AMD EPYC, Intel Xeon)."]}